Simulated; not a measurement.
{"subject": "A step of wet etching: the Si–Si bond of SiH(OH)–Si on an edge of a ten-atom cage cut from silicon and capped with H, as on a (100) face, attacked in water by HF with H₃O⁺, with 3 further water molecules", "context": "The cluster is a free molecule that stands for one site of silicon, with no lattice to hold it. The etchant is met in acidified HF. Clusters and etchants are crossed systematically, so this needn't be a workable etch, and one step's rate isn't a film's etch rate.", "cluster_smiles": "O[SiH:1]1[SiH]2[SiH2][SiH]3[SiH2][SiH]([SiH2]2)[SiH2][SiH:2]1[SiH2]3", "etchant_smiles": "[FH:3].[OH3+]", "numbered_atoms": "1 is the centre, 2 leaves it, and 3 or an atom like it attacks. Protons on N, O, S and halogens are free to move, so the names are of the starting forms.", "total_charge": 1, "method": {"search": "A learned potential (OrbMol-v2), with a correction for the solvent that we fitted to DFT, searched at random for the complexes, intermediates and saddles, with protons passing directly or by way of the other molecules. It kept only paths on which the named etchant breaks the named bond, though a water may bind the centre too, and which leave the cluster's other bonds whole. So an attack by another of the molecules, on another bond or on a capping group may be faster. Most of that search ran on a quicker network that we taught to copy the potential, which then refined the lowest. All structures are closed shells, so no path by way of radicals, or of the solid's own electrons and holes, was searched.", "structures_and_vibrations": "B3LYP-D4 in PySCF, in a C-PCM continuum of water with SMD's radii (but at least 2 Å for metals), then converged the lowest candidates, followed each saddle downhill to both its ends by relaxations in short steps, and gave the vibrations, by differences of its forces. Its basis is def2-SVP on H to F, and def2-TZVP on heavier atoms without the main groups' f functions, with diffuse functions on N, chalcogens and halogens. Every structure, vibration and energy here is from DFT or beyond. ", "energies": "Final energies are single points by PySCF, in the def2-TZVPD basis with density fitting, in SMD's continuum of water at 25 °C, with SMD18's radii for Br and I and at least 2 Å for each metal. Elements past Kr have def2's scalar-relativistic core potentials, and there is no other relativity, no spin–orbit coupling and no counterpoise correction. The second continuum is C-PCM, with 1.2 times the van der Waals radii (1.32 Å for H, and at least 2.4 Å for metals) and no surface tensions. The values in a vacuum are on the same structures. There most ions with two or more negative charges don't bind their last electrons, which only the basis holds in. CCSD(T) is a composite estimate of its basis limit in a vacuum, with ωB97M-V's solvation energy added: Hartree–Fock in quadruple zeta, MP2's correlation extrapolated from triple and quadruple zeta (both by PySCF), and Psi4's DLPNO-CCSD(T) less its local MP2 in triple zeta, with its normal cut-offs, but for a tight one on pairs and looser ones on triples. The bases are jun-cc-pV(n+d)Z for H, B to F and Al to Cl, cc-pwCVnZ for the d block, and aug-cc-pwCVnZ less its highest diffuse shell for the heavier p block, with core potentials from Cu on. The d block's outer cores and the heavier p block's d shells are correlated, and other cores are frozen. On 14 small reactions of ours, the local approximation was 0.014 eV (0.6% of their mean size) from canonical CCSD(T) on average, and at most 0.04 eV (3%), and bound every complex a little too weakly.", "charges_and_bond_orders": "Charges, Wiberg's bond orders (both in intrinsic atomic orbitals) and frontier levels are ωB97M-V's in SMD. Atoms are numbered by their lines in that point's own structure, and angles are in degrees.", "free_energies": "A free energy adds to each method's energy the zero-point and thermal terms of a rigid rotor and harmonic oscillator, with Grimme's free-rotor entropy for soft modes, at 1 mol/L. Each state is the lowest arrangement that was found for it, with no symmetry number or entropy of conformers, so values are for one bond. Changes of conformer and of hydrogen bonds, the moves of protons away from an intermediate's centre or within the reactants' and products' complexes, and a metal's uptake of water are all taken to be fast.", "barriers_and_rates": "The barrier is the largest rise in free energy along the path, from the separate reactants, their complex, or any intermediate that is reached before that rise's top. B3LYP-D4, with estimated thermal terms, judges which minima off the path are so reached. But where such a minimum seemed deep enough to raise the barrier, and its way in lay within about 30 kJ/mol of that top, ωB97M-V at 25 °C settles it for all methods. Every method's barrier is along the path that is lowest by ωB97M-V, which needn't be its own lowest. Rates are Eyring's, with no tunnelling or recrossing. The continuum is that of pure water at 25 °C at every temperature, which is a rough stand-in for a hot or concentrated bath, and its own entropy is counted in the energy. Bringing molecules together costs a gas's entropy here, so a barrier from the separate reactants probably grows too fast with temperature, by roughly 15 kJ/mol in 100 K, and these rates give no reliable activation energy."}, "known_errors": "These calculations missed their check against measurements, in every method. On 31 measured rates of molecules in water, ωB97M-V's barriers are 13 kJ/mol (17%) off on average, which is over a hundredfold in rate. It orders 49 of 53 clearly different pairs of molecules' rates rightly, but its differences are about as far off as the measured ones are large. Against 19 etch rates of Si, Ge and their compounds, each taken as one site's barrier, it's 27 kJ/mol (30%) off, and orders only 16 of 21 clear pairs rightly, so it doesn't predict selectivities. Its 22 activation energies are 30 kJ/mol (51%) too low on average. No molecule tested an oxidation, fluoride's attack on Si, or any bond of Si or Ge but Si–O, and nothing tested HfO₂, ZrO₂, a low-k film or any III–V compound but AlN. For Si–Si and Si–H bonds, ωB97M-V's barriers are 4 kJ/mol (5%) off on average against five etch rates of silicon, in baths with no oxidant. In our own tests, three new searches in place of the one, with an earlier and less thorough way of following them up, moved 102 barriers by 4 kJ/mol (6%) on average, 13 of them by over 10, and by at most 26. Converging and vibrating the structures again in a triple-zeta basis on every atom moved 21 smaller cases' barriers by 1.2 kJ/mol (1.4%) on average, and by at most 4. The forces leave out the grid's response. Adding it, on a finer grid, moved 34 structures' free energies by 0.3 kJ/mol on average (0.4% of a typical barrier), and by at most 3.", "separate_reactants": {"about": "The zero of every level is the cluster alone at 1 mol/L, and the etchant together with its waters at 1 mol/L, each in the continuum. That leaves out the coming together of HF and H₃O⁺ from a dilute bath, whose free energy is +21 kJ/mol by ωB97M-V at 1 mol/L, from three waters round each.", "cluster": {"centre": "Si2", "centre's_charge": 0.74, "centre's_neighbours": [{"atoms": "Si2–Si10", "group": "SiH(Si)(Si), which leaves", "length_ang": 2.351, "bond_order": 0.94, "charge": -0.02}, {"atoms": "Si2–O1", "group": "OH", "length_ang": 1.675, "bond_order": 0.75, "charge": -0.9, "hydrogen_bonds_accepted": 0, "angle_from_the_leaving_atom": 111}, {"atoms": "Si2–Si3", "group": "SiH(Si)(Si)", "length_ang": 2.344, "bond_order": 0.97, "charge": 0.01, "angle_from_the_leaving_atom": 110}, {"atoms": "Si2–H13", "group": "H", "length_ang": 1.492, "bond_order": 0.9, "charge": -0.15, "angle_from_the_leaving_atom": 109}], "highest_filled_eV": -9.195, "lowest_empty_eV": 0.374}, "etchant_with_its_waters": {"molecules": "HF + H₃O⁺ + 3 H₂O", "highest_filled_eV": -12.274, "imaginary_modes_counted_as_real_per_cm": ["30i"]}}, "mechanism": "associative: the centre takes a new group, and the bond breaks afterwards", "lowest_path_found": [{"point": "the reactants' complex", "molecules": "Si₁₀H₁₆O + HF + H₃O⁺ + 3 H₂O", "free_energy_at_25_C_kJ_per_mol": {"ωB97M-V": 19.2, "PBE0-D3(BJ)": 14.4, "r²SCAN-D4": 21.0, "LC-ωPBE-D3(BJ)": 16.9, "ωB97M-V in C-PCM": 24.7}, "energy_without_thermal_terms_by_ωB97M-V_kJ_per_mol": -45.3, "centre": "Si2", "centre's_charge": 0.72, "centre's_neighbours": [{"atoms": "Si2–Si10", "group": "SiH(Si)(Si), which leaves", "length_ang": 2.345, "bond_order": 0.97, "charge": 0.0}, {"atoms": "Si2–O1", "group": "OH", "length_ang": 1.681, "bond_order": 0.72, "charge": -0.85, "hydrogen_bonds_accepted": 1, "angle_from_the_leaving_atom": 107}, {"atoms": "Si2–Si3", "group": "SiH(Si)(Si)", "length_ang": 2.35, "bond_order": 0.96, "charge": -0.01, "angle_from_the_leaving_atom": 110}, {"atoms": "Si2–H18", "group": "H", "length_ang": 1.49, "bond_order": 0.91, "charge": -0.14, "angle_from_the_leaving_atom": 111}]}, {"point": "saddle 1", "what": "Between the two ends of its descents, Si2–F12 forms and H36 moves from F12 to O15.", "unstable_mode_per_cm": "180i", "that_mode_mostly_changes": ["Si2–F12", "F12–H36"], "free_energy_at_25_C_kJ_per_mol": {"ωB97M-V": 71.3, "PBE0-D3(BJ)": 74.8, "r²SCAN-D4": 73.0, "LC-ωPBE-D3(BJ)": 79.4, "ωB97M-V in C-PCM": 88.2}, "energy_without_thermal_terms_by_ωB97M-V_kJ_per_mol": -3.6, "centre": "Si2", "centre's_charge": 0.84, "centre's_neighbours": [{"atoms": "Si2–Si10", "group": "SiH(Si)(Si), which leaves", "length_ang": 2.42, "bond_order": 0.85, "charge": -0.09}, {"atoms": "Si2–O1", "group": "OH", "length_ang": 1.714, "bond_order": 0.67, "charge": -0.82, "hydrogen_bonds_accepted": 1, "angle_from_the_leaving_atom": 97}, {"atoms": "Si2–Si3", "group": "SiH(Si)(Si)", "length_ang": 2.353, "bond_order": 0.94, "charge": -0.01, "angle_from_the_leaving_atom": 102}, {"atoms": "Si2–F12", "group": "F", "length_ang": 2.092, "bond_order": 0.21, "charge": -0.62, "hydrogen_bonds_accepted": 1, "angle_from_the_leaving_atom": 173}, {"atoms": "Si2–H18", "group": "H", "length_ang": 1.484, "bond_order": 0.89, "charge": -0.16, "angle_from_the_leaving_atom": 96}], "other_changing_bonds": [{"atoms": "F12–H36", "length_ang": 1.285, "bond_order": 0.28}, {"atoms": "O15–H36", "length_ang": 1.095, "bond_order": 0.54}]}, {"point": "intermediate 1", "what": "an adduct", "molecules": "Si₁₀H₁₆OF⁻ + 2 H₃O⁺ + 2 H₂O", "free_energy_at_25_C_kJ_per_mol": {"ωB97M-V": 66.2, "PBE0-D3(BJ)": 70.0, "r²SCAN-D4": 67.9, "LC-ωPBE-D3(BJ)": 77.3, "ωB97M-V in C-PCM": 87.5}, "energy_without_thermal_terms_by_ωB97M-V_kJ_per_mol": -10.6, "centre": "Si2", "centre's_charge": 0.92, "centre's_neighbours": [{"atoms": "Si2–Si10", "group": "SiH(Si)(Si), which leaves", "length_ang": 2.467, "bond_order": 0.79, "charge": -0.13}, {"atoms": "Si2–O1", "group": "OH", "length_ang": 1.727, "bond_order": 0.64, "charge": -0.82, "hydrogen_bonds_accepted": 1, "angle_from_the_leaving_atom": 93}, {"atoms": "Si2–Si3", "group": "SiH(Si)(Si)", "length_ang": 2.361, "bond_order": 0.92, "charge": -0.03, "angle_from_the_leaving_atom": 99}, {"atoms": "Si2–F12", "group": "F", "length_ang": 1.868, "bond_order": 0.32, "charge": -0.62, "hydrogen_bonds_accepted": 1, "angle_from_the_leaving_atom": 173}, {"atoms": "Si2–H18", "group": "H", "length_ang": 1.491, "bond_order": 0.87, "charge": -0.18, "angle_from_the_leaving_atom": 91}]}, {"point": "saddle 2", "what": "Between the two ends of its descents, Si2–Si10 breaks, H36 moves from O15 to O1 and H38 moves from O1 to Si10.", "unstable_mode_per_cm": "56i", "that_mode_mostly_changes": ["Si2–Si10", "Si10–H38"], "free_energy_at_25_C_kJ_per_mol": {"ωB97M-V": 94.4, "PBE0-D3(BJ)": 102.7, "r²SCAN-D4": 102.6, "LC-ωPBE-D3(BJ)": 120.5, "ωB97M-V in C-PCM": 119.3}, "energy_without_thermal_terms_by_ωB97M-V_kJ_per_mol": 26.6, "centre": "Si2", "centre's_charge": 1.25, "centre's_neighbours": [{"atoms": "Si2–Si10", "group": "SiH(Si)(Si), which leaves", "length_ang": 3.496, "bond_order": 0.12, "charge": -0.41}, {"atoms": "Si2–O1", "group": "OH", "length_ang": 1.696, "bond_order": 0.65, "charge": -0.82, "hydrogen_bonds_accepted": 2, "angle_from_the_leaving_atom": 68}, {"atoms": "Si2–Si3", "group": "SiH(Si)(Si)", "length_ang": 2.342, "bond_order": 0.94, "charge": -0.04, "angle_from_the_leaving_atom": 85}, {"atoms": "Si2–F12", "group": "F", "length_ang": 1.638, "bond_order": 0.6, "charge": -0.59, "hydrogen_bonds_accepted": 0, "angle_from_the_leaving_atom": 166}, {"atoms": "Si2–H18", "group": "H", "length_ang": 1.477, "bond_order": 0.88, "charge": -0.17, "angle_from_the_leaving_atom": 77}], "other_changing_bonds": [{"atoms": "Si10–H38", "length_ang": 2.347, "bond_order": 0.1}, {"atoms": "O15–H36", "length_ang": 1.022, "bond_order": 0.66}], "other_imaginary_modes_counted_as_real_per_cm": ["2i"]}, {"point": "the products' complex", "molecules": "Si₁₀H₁₇OF + H₃O⁺ + 3 H₂O", "free_energy_at_25_C_kJ_per_mol": {"ωB97M-V": -76.1, "PBE0-D3(BJ)": -50.7, "r²SCAN-D4": -60.1, "LC-ωPBE-D3(BJ)": -57.4, "ωB97M-V in C-PCM": -72.8}, "energy_without_thermal_terms_by_ωB97M-V_kJ_per_mol": -135.8, "centre": "Si2", "centre's_charge": 1.3, "centre's_neighbours": [{"atoms": "Si2–Si10", "group": "SiH₂(Si)(Si), which leaves", "length_ang": 4.16, "bond_order": 0, "charge": 0.23}, {"atoms": "Si2–O1", "group": "OH", "length_ang": 1.643, "bond_order": 0.78, "charge": -0.89, "hydrogen_bonds_accepted": 1}, {"atoms": "Si2–Si3", "group": "SiH(Si)(Si)", "length_ang": 2.355, "bond_order": 0.92, "charge": -0.07}, {"atoms": "Si2–F12", "group": "F", "length_ang": 1.637, "bond_order": 0.6, "charge": -0.59, "hydrogen_bonds_accepted": 0}, {"atoms": "Si2–H18", "group": "H", "length_ang": 1.476, "bond_order": 0.89, "charge": -0.18}]}], "barrier": {"at_25_C_kJ_per_mol": {"ωB97M-V": 94.4, "PBE0-D3(BJ)": 102.7, "r²SCAN-D4": 102.6, "LC-ωPBE-D3(BJ)": 120.5, "ωB97M-V in C-PCM": 119.3}, "range_over_the_methods_kJ_per_mol": 26.1, "that_range_as_percent_of_ωB97M-V's_barrier": 28, "by_ωB97M-V_it_runs": "from the separate reactants to saddle 2", "its_parts_by_ωB97M-V_kJ_per_mol": {"energy_in_a_vacuum": 154.2, "the_continuum": -127.5, "zero_point_energy": 14.9, "thermal_enthalpy": 0.9, "minus_T_times_entropy": 51.9}, "the_same_rise_by_the_structures'_B3LYP-D4_kJ_per_mol": 117.1}, "rates": [{"celsius": 25, "barrier_by_ωB97M-V_kJ_per_mol": 94.4, "log10_of_the_rate_per_second_with_1_mol_per_L_of_etchant_with_its_parts_together": {"ωB97M-V": -3.7, "PBE0-D3(BJ)": -5.2, "r²SCAN-D4": -5.2, "LC-ωPBE-D3(BJ)": -8.3, "ωB97M-V in C-PCM": -8.1}}, {"celsius": 80, "barrier_by_ωB97M-V_kJ_per_mol": 104.8, "log10_of_the_rate_per_second_with_1_mol_per_L_of_etchant_with_its_parts_together": {"ωB97M-V": -2.6, "PBE0-D3(BJ)": -3.9, "r²SCAN-D4": -3.8, "LC-ωPBE-D3(BJ)": -6.5, "ωB97M-V in C-PCM": -6.3}}], "another_path": {"mechanism": "associative: the centre takes a new group, and the bond breaks afterwards", "points": ["the reactants' complex", "saddle 1", "intermediate 1", {"point": "saddle 3", "what": "Between the two ends of its descents, Si2–Si10 breaks.", "unstable_mode_per_cm": "59i", "that_mode_mostly_changes": ["Si2–Si10"], "free_energy_at_25_C_kJ_per_mol": {"ωB97M-V": 98.6, "PBE0-D3(BJ)": 107.9, "r²SCAN-D4": 106.7, "LC-ωPBE-D3(BJ)": 125.0, "ωB97M-V in C-PCM": 120.2}, "energy_without_thermal_terms_by_ωB97M-V_kJ_per_mol": 28.7, "centre": "Si2", "centre's_charge": 1.27, "centre's_neighbours": [{"atoms": "Si2–Si10", "group": "SiH(Si)(Si), which leaves", "length_ang": 3.668, "bond_order": 0.09, "charge": -0.42}, {"atoms": "Si2–O1", "group": "OH", "length_ang": 1.671, "bond_order": 0.69, "charge": -0.85, "hydrogen_bonds_accepted": 1, "angle_from_the_leaving_atom": 63}, {"atoms": "Si2–Si3", "group": "SiH(Si)(Si)", "length_ang": 2.34, "bond_order": 0.94, "charge": -0.05, "angle_from_the_leaving_atom": 82}, {"atoms": "Si2–F12", "group": "F", "length_ang": 1.656, "bond_order": 0.58, "charge": -0.57, "hydrogen_bonds_accepted": 1, "angle_from_the_leaving_atom": 162}, {"atoms": "Si2–H18", "group": "H", "length_ang": 1.479, "bond_order": 0.88, "charge": -0.17, "angle_from_the_leaving_atom": 86}]}, {"point": "intermediate 2", "what": "an intermediate with the bond broken and a new group on the centre", "molecules": "Si₁₀H₁₆OF⁻ + 2 H₃O⁺ + 2 H₂O", "free_energy_at_25_C_kJ_per_mol": {"ωB97M-V": 86.3, "PBE0-D3(BJ)": 89.1, "r²SCAN-D4": 84.6, "LC-ωPBE-D3(BJ)": 109.3, "ωB97M-V in C-PCM": 108.3}, "energy_without_thermal_terms_by_ωB97M-V_kJ_per_mol": 16.8, "centre": "Si2", "centre's_charge": 1.28, "centre's_neighbours": [{"atoms": "Si2–Si10", "group": "SiH(Si)(Si), which leaves", "length_ang": 4.127, "bond_order": 0, "charge": -0.36}, {"atoms": "Si2–O1", "group": "OH", "length_ang": 1.661, "bond_order": 0.73, "charge": -0.85, "hydrogen_bonds_accepted": 2, "angle_from_the_leaving_atom": 44}, {"atoms": "Si2–Si3", "group": "SiH(Si)(Si)", "length_ang": 2.343, "bond_order": 0.94, "charge": -0.05, "angle_from_the_leaving_atom": 78}, {"atoms": "Si2–F12", "group": "F", "length_ang": 1.632, "bond_order": 0.61, "charge": -0.59, "hydrogen_bonds_accepted": 0, "angle_from_the_leaving_atom": 96}, {"atoms": "Si2–H18", "group": "H", "length_ang": 1.48, "bond_order": 0.9, "charge": -0.16, "angle_from_the_leaving_atom": 148}], "imaginary_modes_counted_as_real_per_cm": ["42i"]}, {"point": "saddle 4", "what": "Between the two ends of its descents, H17 moves from O1 to Si10 and H38 moves from O14 to O1.", "unstable_mode_per_cm": "543i", "that_mode_mostly_changes": ["O1–H17", "Si10–H17"], "free_energy_at_25_C_kJ_per_mol": {"ωB97M-V": 83.0, "PBE0-D3(BJ)": 82.3, "r²SCAN-D4": 73.6, "LC-ωPBE-D3(BJ)": 102.0, "ωB97M-V in C-PCM": 103.4}, "energy_without_thermal_terms_by_ωB97M-V_kJ_per_mol": 24.1, "note": "By ωB97M-V, with the thermal terms, it lies under a neighbouring minimum, and so is no barrier from that side.", "centre": "Si2", "centre's_charge": 1.29, "centre's_neighbours": [{"atoms": "Si2–Si10", "group": "SiH(Si)(Si), which leaves", "length_ang": 4.096, "bond_order": 0, "charge": -0.28}, {"atoms": "Si2–O1", "group": "OH", "length_ang": 1.649, "bond_order": 0.76, "charge": -0.88, "hydrogen_bonds_accepted": 2, "angle_from_the_leaving_atom": 42}, {"atoms": "Si2–Si3", "group": "SiH(Si)(Si)", "length_ang": 2.346, "bond_order": 0.93, "charge": -0.06, "angle_from_the_leaving_atom": 80}, {"atoms": "Si2–F12", "group": "F", "length_ang": 1.634, "bond_order": 0.61, "charge": -0.59, "hydrogen_bonds_accepted": 0, "angle_from_the_leaving_atom": 96}, {"atoms": "Si2–H18", "group": "H", "length_ang": 1.482, "bond_order": 0.89, "charge": -0.17, "angle_from_the_leaving_atom": 148}], "other_changing_bonds": [{"atoms": "O1–H17", "length_ang": 1.159, "bond_order": 0.47}, {"atoms": "O1–H38", "length_ang": 1.488, "bond_order": 0.2}, {"atoms": "Si10–H17", "length_ang": 1.919, "bond_order": 0.42}, {"atoms": "O14–H38", "length_ang": 1.043, "bond_order": 0.62}], "other_imaginary_modes_counted_as_real_per_cm": ["68i", "23i"]}, "the products' complex"], "barrier_at_25_C_kJ_per_mol": {"ωB97M-V": 98.6, "PBE0-D3(BJ)": 107.9, "r²SCAN-D4": 106.7, "LC-ωPBE-D3(BJ)": 125.0, "ωB97M-V in C-PCM": 120.2}}, "a_third_path": {"mechanism": "direct: no adduct of the new group was found to lie on the path", "points": ["the reactants' complex", {"point": "saddle 5", "what": "Between the two ends of its descents, Si2–F12 forms, Si2–Si10 breaks and H34 moves from F12 to O15.", "unstable_mode_per_cm": "36i", "that_mode_mostly_changes": ["Si2–Si10"], "free_energy_at_25_C_kJ_per_mol": {"ωB97M-V": 100.1, "PBE0-D3(BJ)": 108.2, "r²SCAN-D4": 107.0, "LC-ωPBE-D3(BJ)": 126.9, "ωB97M-V in C-PCM": 123.9}, "energy_without_thermal_terms_by_ωB97M-V_kJ_per_mol": 30.8, "centre": "Si2", "centre's_charge": 1.28, "centre's_neighbours": [{"atoms": "Si2–Si10", "group": "SiH(Si)(Si), which leaves", "length_ang": 3.738, "bond_order": 0.06, "charge": -0.4}, {"atoms": "Si2–O1", "group": "OH", "length_ang": 1.662, "bond_order": 0.71, "charge": -0.87, "hydrogen_bonds_accepted": 1, "angle_from_the_leaving_atom": 60}, {"atoms": "Si2–Si3", "group": "SiH(Si)(Si)", "length_ang": 2.347, "bond_order": 0.93, "charge": -0.06, "angle_from_the_leaving_atom": 85}, {"atoms": "Si2–F12", "group": "F", "length_ang": 1.657, "bond_order": 0.58, "charge": -0.56, "hydrogen_bonds_accepted": 1, "angle_from_the_leaving_atom": 161}, {"atoms": "Si2–H18", "group": "H", "length_ang": 1.479, "bond_order": 0.89, "charge": -0.17, "angle_from_the_leaving_atom": 84}]}, "intermediate 2", "saddle 4", "the products' complex"], "barrier_at_25_C_kJ_per_mol": {"ωB97M-V": 100.1, "PBE0-D3(BJ)": 108.2, "r²SCAN-D4": 107.0, "LC-ωPBE-D3(BJ)": 126.9, "ωB97M-V in C-PCM": 123.9}}, "net_reaction": {"about": "That bond's reaction with the neutral reagent, between separate molecules in the continuum with no explicit water, each at 1 mol/L but for water, which is pure. Against eight measured equilibria, ωB97M-V's net reactions are 28 kJ/mol (109%) too favourable for the four in which HF replaces a borate's OH, and 6 (47%) off on average for the rest. Against the NBS tables (Wagman et al., J. Phys. Chem. Ref. Data 11, Suppl. 2, 1982), ωB97M-V in SMD hydrates a lone HF 14 kJ/mol (43%) too weakly, and a water 4 kJ/mol (16%) too strongly, which by itself makes the side with HF too high.", "smiles": "F + O[SiH]1[SiH]2[SiH2][SiH]3[SiH2][SiH]([SiH2]2)[SiH2][SiH]1[SiH2]3 >> O[SiH](F)[SiH]1[SiH2][SiH]2[SiH2][SiH2][SiH2][SiH]([SiH2]2)[SiH2]1", "free_energy_at_25_C_kJ_per_mol": {"ωB97M-V": -93.8, "PBE0-D3(BJ)": -69.3, "r²SCAN-D4": -87.3, "LC-ωPBE-D3(BJ)": -76.8, "CCSD(T)": -83.5, "ωB97M-V in C-PCM": -92.9}, "energy_without_thermal_terms_by_ωB97M-V_kJ_per_mol": -127.0}, "other_saddles_or_held_points": {"about": "These are the structures' own B3LYP-D4 energies, with no thermal terms, above the reactants' complex. None is on the paths above.", "list": [{"between": ["the reactants' complex", "an adduct"], "is_a_saddle": true, "energy_kJ_per_mol": 41.8, "changing_bonds_ang": ["Si–F 2.29", "F–H 1.14", "O–H 1.21"]}, {"between": ["the reactants' complex", "an adduct"], "is_a_saddle": true, "energy_kJ_per_mol": 46.6, "changing_bonds_ang": ["O–H 1.18", "Si–O 2.49", "O–H 1.24"]}, {"between": ["intermediate 2", "a side reaction's product"], "is_a_saddle": true, "energy_kJ_per_mol": 103.8, "changing_bonds_ang": ["O–H 1.45", "Si–Si 3.57", "O–H 1.05"]}]}, "starts_in_the_search": 9224, "series": ["A bond on an edge of a ten-atom cage cut from silicon and capped with H, as on a (100) face, in which what changes is the centre's groups", "SiH(OH)–Si on an edge of a ten-atom cage cut from silicon and capped with H, as on a (100) face with each etchant"], "structures_ang": {"the separate cluster": ["O -1.976 -3.058 0.695", "Si -0.884 -2.355 -0.363", "Si 1.015 -1.841 0.912", "Si 2.613 -0.806 -0.463", "Si 1.733 1.164 -1.385", "Si 1.101 2.618 0.346", "Si -0.516 1.591 1.704", "Si 0.389 -0.368 2.629", "Si -2.395 1.059 0.401", "Si -1.772 -0.402 -1.326", "Si -0.151 0.630 -2.676", "H -2.850 -3.300 0.350", "H -0.534 -3.320 -1.445", "H 1.585 -3.091 1.494", "H 3.022 -1.736 -1.552", "H 3.824 -0.490 0.345", "H 2.763 1.818 -2.243", "H 0.550 3.876 -0.231", "H 2.293 2.974 1.164", "H -0.912 2.523 2.800", "H 1.577 -0.027 3.460", "H -0.615 -1.022 3.514", "H -2.979 2.306 -0.166", "H -3.434 0.418 1.254", "H -2.968 -0.747 -2.151", "H -0.719 1.867 -3.280", "H 0.240 -0.282 -3.787"], "the reactants' complex": ["O 1.829 -0.253 -1.310", "Si 0.408 -1.135 -1.479", "Si -1.349 0.291 -2.113", "Si -1.496 2.025 -0.538", "Si -1.877 1.122 1.596", "Si -3.912 -0.049 1.563", "Si -3.814 -1.784 -0.016", "Si -3.373 -0.901 -2.145", "Si -2.079 -3.256 0.560", "Si -0.037 -2.100 0.611", "Si -0.135 -0.345 2.169", "F 3.698 2.177 1.249", "O 3.527 -1.900 2.355", "O 3.717 -0.244 0.408", "O 2.590 3.552 -0.335", "O 2.184 2.082 -2.576", "H 1.415 2.374 -3.094", "H 0.611 -2.187 -2.515", "H -1.069 0.857 -3.465", "H -0.238 2.818 -0.539", "H -2.613 2.943 -0.898", "H -1.951 2.225 2.599", "H -4.193 -0.617 2.911", "H -5.022 0.883 1.218", "H -5.110 -2.522 -0.040", "H -3.298 -2.004 -3.143", "H -4.472 0.016 -2.556", "H -2.337 -3.850 1.901", "H -2.004 -4.367 -0.428", "H 1.063 -3.043 0.972", "H -0.366 -0.887 3.537", "H 1.158 0.391 2.180", "H 3.588 -0.907 1.182", "H 1.956 0.579 -1.841", "H 2.911 -2.629 2.171", "H 3.178 -1.478 3.157", "H 3.718 0.691 0.778", "H 2.936 -0.306 -0.253", "H 2.429 3.043 -1.175", "H 3.187 2.794 0.543", "H 2.932 2.099 -3.196", "H 1.710 3.804 -0.007"], "saddle 1": ["O 1.868 -1.285 -0.142", "Si 1.484 0.312 0.345", "Si -0.524 1.273 -0.420", "Si -1.010 3.240 0.775", "Si -1.414 2.786 3.039", "Si -3.245 1.327 3.218", "Si -2.780 -0.677 2.086", "Si -2.361 -0.168 -0.164", "Si -0.846 -1.657 2.976", "Si 0.958 -0.191 2.653", "Si 0.500 1.744 3.901", "F 2.185 0.713 -1.585", "O -0.525 -1.582 -3.425", "O 1.642 -2.564 -2.318", "O 1.392 0.270 -3.783", "O 3.235 -1.629 -4.207", "H 1.755 -1.965 0.540", "H 2.623 1.214 0.647", "H -0.470 1.646 -1.863", "H 0.120 4.204 0.652", "H -2.209 3.881 0.162", "H -1.708 4.055 3.767", "H -4.462 1.965 2.641", "H -3.525 1.042 4.654", "H -3.953 -1.595 2.183", "H -2.124 -1.430 -0.928", "H -3.560 0.479 -0.770", "H -0.597 -2.949 2.273", "H -1.062 -1.978 4.417", "H 2.148 -0.836 3.301", "H 1.646 2.696 3.822", "H 0.297 1.419 5.342", "H -1.274 -1.464 -2.815", "H -0.886 -2.031 -4.207", "H 1.764 -1.999 -1.457", "H 1.718 0.488 -2.761", "H 2.339 -2.283 -2.988", "H 0.756 -2.294 -2.719", "H 0.569 -0.289 -3.709", "H 2.092 -0.347 -4.134", "H 4.148 -1.384 -3.983", "H 3.294 -2.160 -5.018"], "intermediate 1": ["O 1.852 -1.300 -0.153", "Si 1.515 0.349 0.236", "Si -0.535 1.321 -0.417", "Si -1.024 3.269 0.807", "Si -1.412 2.784 3.067", "Si -3.245 1.327 3.229", "Si -2.781 -0.665 2.075", "Si -2.365 -0.131 -0.169", "Si -0.838 -1.642 2.952", "Si 0.959 -0.177 2.581", "Si 0.513 1.725 3.883", "F 2.149 0.674 -1.492", "O -0.491 -1.618 -3.427", "O 1.680 -2.609 -2.291", "O 1.375 0.207 -3.797", "O 3.246 -1.604 -4.191", "H 1.676 -1.943 0.550", "H 2.630 1.235 0.677", "H -0.525 1.726 -1.856", "H 0.101 4.240 0.689", "H -2.227 3.917 0.210", "H -1.702 4.043 3.816", "H -4.462 1.974 2.661", "H -3.527 1.026 4.661", "H -3.956 -1.582 2.165", "H -2.121 -1.385 -0.945", "H -3.571 0.509 -0.770", "H -0.609 -2.940 2.250", "H -1.053 -1.968 4.393", "H 2.142 -0.830 3.243", "H 1.649 2.690 3.809", "H 0.329 1.386 5.324", "H -1.234 -1.465 -2.817", "H -0.870 -2.061 -4.206", "H 1.783 -2.031 -1.424", "H 1.646 0.444 -2.833", "H 2.373 -2.315 -2.956", "H 0.796 -2.357 -2.700", "H 0.560 -0.380 -3.720", "H 2.111 -0.402 -4.117", "H 4.153 -1.327 -3.978", "H 3.309 -2.112 -5.017"], "saddle 2": ["O -0.817 1.471 -1.218", "Si -1.355 0.058 -1.988", "Si 0.051 -1.806 -1.803", "Si 1.985 -1.435 -0.516", "Si 1.778 -1.923 1.770", "Si 0.831 -4.059 1.983", "Si -1.352 -4.009 1.123", "Si -1.186 -3.711 -1.195", "Si -2.568 -2.222 2.037", "Si -1.575 -0.160 1.494", "Si 0.372 -0.349 2.794", "F -1.243 0.567 -3.541", "O 2.698 2.444 0.918", "O 1.606 2.588 -1.359", "O -1.617 3.867 -1.786", "O 0.676 5.011 -1.922", "H 1.369 3.540 -1.569", "H -2.802 -0.139 -1.766", "H 0.515 -2.029 -3.209", "H 3.038 -2.310 -1.108", "H 2.428 -0.029 -0.720", "H 3.158 -1.935 2.344", "H 0.800 -4.449 3.422", "H 1.651 -5.081 1.270", "H -2.013 -5.328 1.366", "H -2.538 -3.608 -1.815", "H -0.507 -4.884 -1.817", "H -2.735 -2.515 3.497", "H -3.947 -2.333 1.465", "H -2.409 0.724 2.406", "H 0.271 -0.715 4.244", "H 1.139 0.943 2.797", "H 2.821 3.314 1.333", "H 2.161 1.933 1.552", "H 0.738 2.088 -1.325", "H -1.371 2.907 -1.537", "H 2.040 2.547 -0.412", "H -0.926 1.281 -0.242", "H 0.901 5.392 -2.789", "H -0.742 4.404 -1.840", "H 0.844 5.712 -1.268", "H -2.168 4.240 -1.072"], "the products' complex": ["O -0.894 2.108 -1.931", "Si -1.806 2.269 -0.574", "Si -0.620 1.930 1.432", "Si -2.067 1.117 3.101", "Si -2.109 -1.222 3.285", "Si 0.096 -1.961 3.609", "Si 1.359 -1.561 1.671", "Si 1.394 0.735 1.158", "Si 0.435 -2.782 -0.106", "Si -1.693 -1.888 -0.486", "Si -3.058 -2.234 1.390", "F -2.321 3.821 -0.505", "O 1.653 3.039 -2.128", "O 3.786 -0.719 -1.882", "O 2.260 0.772 -3.322", "O -0.109 -0.135 -3.358", "H -0.510 -0.149 -4.241", "H -3.031 1.476 -0.790", "H -0.223 3.309 1.845", "H -1.612 1.672 4.407", "H -3.436 1.643 2.839", "H -2.932 -1.571 4.480", "H 0.113 -3.418 3.920", "H 0.692 -1.238 4.766", "H 2.771 -1.987 1.895", "H 2.385 1.380 2.065", "H 1.875 0.928 -0.235", "H 1.293 -2.645 -1.317", "H 0.349 -4.226 0.243", "H -2.331 -2.392 -1.732", "H -4.420 -1.680 1.151", "H -3.193 -3.697 1.632", "H -1.492 -0.424 -0.634", "H 1.766 3.847 -2.656", "H 0.019 2.496 -1.960", "H 2.102 3.213 -1.283", "H 4.482 -1.144 -2.411", "H 3.285 -1.454 -1.491", "H 1.314 0.348 -3.378", "H 2.860 0.175 -2.746", "H 2.135 1.657 -2.856", "H -0.565 0.591 -2.870"], "saddle 3": ["O -2.565 0.189 0.150", "Si -1.722 1.574 -0.253", "Si 0.613 1.421 -0.246", "Si 1.555 1.902 -2.346", "Si 2.036 0.025 -3.661", "Si 3.212 -1.509 -2.332", "Si 1.775 -2.331 -0.669", "Si 1.289 -0.570 0.806", "Si -0.205 -3.119 -1.659", "Si -1.394 -1.283 -2.531", "Si -0.007 -0.871 -4.385", "F -2.107 2.503 1.064", "O -1.438 -0.275 4.068", "O -0.971 2.241 3.551", "O 1.524 2.563 3.523", "O -3.285 -0.816 2.348", "H -2.382 -0.493 -0.556", "H -2.363 2.269 -1.390", "H 1.018 2.552 0.646", "H 2.801 2.675 -2.071", "H 0.624 2.821 -3.063", "H 2.906 0.478 -4.790", "H 3.694 -2.640 -3.177", "H 4.419 -0.869 -1.732", "H 2.491 -3.379 0.121", "H 2.496 -0.240 1.620", "H 0.221 -0.969 1.766", "H -0.966 -3.799 -0.562", "H 0.199 -4.229 -2.584", "H -2.495 -2.038 -3.256", "H 0.304 -2.041 -5.267", "H -0.592 0.156 -5.304", "H -1.149 1.267 3.769", "H -1.684 -0.451 4.993", "H -0.650 -0.819 3.891", "H -2.573 -0.619 3.056", "H 0.070 2.378 3.504", "H 1.972 1.700 3.508", "H 1.806 3.003 2.703", "H -1.362 2.424 2.667", "H -4.121 -0.402 2.632", "H -2.993 -0.381 1.450"], "intermediate 2": ["O 0.542 0.603 -2.040", "Si -0.407 1.955 -2.215", "Si -2.079 2.130 -0.583", "Si -1.401 3.403 1.280", "Si -0.787 2.175 3.183", "Si -2.424 0.534 3.548", "Si -2.309 -1.052 1.822", "Si -2.978 -0.013 -0.176", "Si -0.115 -1.874 1.661", "Si 1.269 -0.126 0.929", "Si 1.324 1.198 2.866", "F 0.591 3.243 -2.125", "O 1.464 -3.425 -1.798", "O -0.125 -1.728 -2.894", "O 3.068 -0.006 -3.011", "O 3.457 -1.773 -1.316", "H 0.802 0.395 -1.035", "H -0.903 1.927 -3.609", "H -3.145 2.920 -1.271", "H -0.288 4.297 0.850", "H -2.556 4.282 1.621", "H -0.787 3.134 4.330", "H -3.779 1.154 3.608", "H -2.185 -0.135 4.859", "H -3.302 -2.138 2.088", "H -2.649 -0.876 -1.348", "H -4.461 0.142 -0.162", "H -0.153 -2.993 0.666", "H 0.198 -2.531 2.970", "H 2.631 -0.810 1.057", "H 2.293 2.329 2.735", "H 1.691 0.507 4.142", "H 1.658 -4.204 -2.349", "H 1.082 -3.769 -0.970", "H -1.040 -1.903 -2.604", "H 3.693 0.735 -2.939", "H 0.488 -2.425 -2.454", "H 0.133 -0.790 -2.563", "H 3.328 -0.994 -2.047", "H 2.185 0.359 -2.767", "H 2.749 -2.470 -1.501", "H 3.230 -1.386 -0.437"], "saddle 4": ["O 0.569 0.594 -1.981", "Si -0.354 1.945 -2.180", "Si -2.089 2.136 -0.611", "Si -1.492 3.419 1.271", "Si -0.789 2.185 3.137", "Si -2.400 0.527 3.543", "Si -2.333 -1.043 1.801", "Si -3.019 0.012 -0.184", "Si -0.156 -1.906 1.634", "Si 1.279 -0.197 0.906", "Si 1.325 1.230 2.770", "F 0.642 3.232 -2.035", "O 1.460 -3.418 -1.772", "O -0.125 -1.684 -2.841", "O 3.053 0.016 -2.953", "O 3.550 -1.853 -1.429", "H 0.835 0.350 -0.879", "H -0.825 1.965 -3.585", "H -3.132 2.920 -1.341", "H -0.445 4.396 0.859", "H -2.702 4.206 1.646", "H -0.754 3.131 4.293", "H -3.755 1.140 3.651", "H -2.114 -0.153 4.838", "H -3.332 -2.122 2.073", "H -2.737 -0.864 -1.359", "H -4.499 0.193 -0.130", "H -0.205 -3.027 0.641", "H 0.158 -2.554 2.945", "H 2.642 -0.864 1.023", "H 2.277 2.364 2.566", "H 1.741 0.582 4.053", "H 1.596 -4.221 -2.306", "H 1.100 -3.720 -0.919", "H -1.040 -1.858 -2.552", "H 3.672 0.757 -2.845", "H 0.480 -2.390 -2.415", "H 0.146 -0.739 -2.492", "H 3.362 -1.012 -2.101", "H 2.166 0.352 -2.664", "H 2.798 -2.513 -1.562", "H 3.448 -1.515 -0.514"], "saddle 5": ["O 2.242 -0.277 -1.167", "Si 1.570 1.176 -1.613", "Si -0.677 1.502 -1.021", "Si -0.903 3.450 0.277", "Si -0.720 3.068 2.582", "Si -2.304 1.425 3.128", "Si -1.601 -0.620 2.215", "Si -1.678 -0.430 -0.124", "Si 0.564 -1.079 3.000", "Si 2.091 0.406 2.007", "Si 1.449 2.365 3.146", "F 1.590 1.024 -3.263", "O 0.737 -3.919 0.179", "O -0.565 -2.427 -3.554", "O -0.331 -0.189 -4.682", "O 1.517 -2.657 -1.889", "H 2.312 -0.268 -0.158", "H 2.497 2.297 -1.343", "H -1.342 1.766 -2.335", "H 0.116 4.434 -0.188", "H -2.243 4.026 -0.034", "H -1.081 4.347 3.267", "H -3.653 1.807 2.619", "H -2.414 1.296 4.610", "H -2.581 -1.687 2.586", "H -1.081 -1.623 -0.785", "H -3.108 -0.375 -0.547", "H 0.857 -2.498 2.602", "H 0.457 -1.147 4.494", "H 3.321 0.083 2.839", "H 2.343 3.517 2.805", "H 1.474 2.301 4.644", "H 0.820 -3.389 0.993", "H 0.408 0.290 -4.228", "H -1.383 -2.490 -3.029", "H -1.143 0.340 -4.552", "H -0.610 -3.149 -4.206", "H 1.189 -3.151 -1.040", "H -0.210 -4.129 0.117", "H -0.460 -1.120 -4.212", "H 1.792 -1.714 -1.623", "H 0.741 -2.583 -2.519"]}, "run_times": ["search by a learned potential (OrbMol-v2) plus a model of solvation (42 atoms): 1,179 s on 32 vCPUs (AMD EPYC).", "convergence of saddles, with the descents to their ends, by B3LYP-D4 in C-PCM water, in PySCF, 11 runs (42 atoms): 276 to 8,365 s each on 32 vCPUs (AMD EPYC, Intel Xeon).", "relaxation of the lowest candidates by B3LYP-D4 in C-PCM water, in PySCF, 6 runs (42 atoms): 373 to 2,307 s each on 32 vCPUs (AMD EPYC, Intel Xeon).", "vibrations by B3LYP-D4 in C-PCM water, in PySCF, 32 runs (27 to 42 atoms): 805 to 2,567 s each on 32 vCPUs (AMD EPYC, Intel Xeon).", "def2-TZVPD single points in PySCF, in four functionals in SMD water, and in ωB97M-V also in C-PCM and a vacuum, 11 runs (42 atoms): 1,102 to 2,261 s each on 16 vCPUs (AMD EPYC, Intel Xeon).", "search by a learned potential (OrbMol-v2) plus a model of solvation, 3 runs (15 to 29 atoms): 56 to 392 s each on 16 vCPUs (AMD EPYC).", "relaxation of the lowest candidates by B3LYP-D4 in C-PCM water, in PySCF, 2 runs (27 to 29 atoms): 231 to 587 s each on 16 vCPUs (AMD EPYC).", "relaxation of the lowest candidates by B3LYP-D4 in C-PCM water, in PySCF, 2 runs (2 to 15 atoms): 12 to 165 s each on 4 vCPUs (AMD EPYC, Intel Xeon).", "vibrations by B3LYP-D4 in C-PCM water, in PySCF, 2 runs (2 to 15 atoms): 7 to 311 s each on 4 vCPUs (AMD EPYC).", "search by a learned potential (OrbMol-v2) plus a model of solvation (2 atoms): 11 s on 4 vCPUs (AMD EPYC).", "def2-TZVPD single points in PySCF, in four functionals in SMD water, and in ωB97M-V also in C-PCM and a vacuum, 2 runs (27 to 29 atoms): 688 to 860 s each on 8 vCPUs (AMD EPYC).", "def2-TZVPD single points in PySCF, in four functionals in SMD water, and in ωB97M-V also in C-PCM and a vacuum, 2 runs (2 to 15 atoms): 11 to 170 s each on 4 vCPUs (AMD EPYC)."]}